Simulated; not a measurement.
{"formula": "C20H18Fe3N4O18", "space_group": "P-1", "property": "magnetic ordering temperature, exchange couplings and magnons", "method": {"name": "r²SCAN+rVV10 fit to collinear orders' energies, with a classical Monte Carlo", "program": "The DFT code and UppASD 6.0.2", "known_error": "On insulators in our tests, it came within a quarter of the measured ordering temperature for 8 of 17, and was mostly too high."}, "notes": ["The couplings are from the energies of collinear orders, with the relaxed crystal held. 20 runs were made, in cells of up to 126 atoms. The k-meshes have 18 to 45 points.", "The Curie–Weiss temperature is much rougher than an ordering temperature, and can have the wrong sign where couplings compete.", "With the same couplings, quantum spins S would have mean-field and Curie–Weiss temperatures (S + 1)/S times as large as these classical ones.", "For Cr, Mn, Fe and Ni, r²SCAN's couplings are about 1.2 to 2.2 times too strong (judging by Alaei et al., arXiv:2504.15764). Classical spins order too low, which partly hides that in the temperature.", "An element's sites are numbered as they come in the structure.", "The remaining notes are on the crystal's structure and ground state.", "Without a U, the gap in r²SCAN+rVV10 of a compound with moments on an open d shell can be several times too narrow.", "r²SCAN+rVV10 can choose the wrong magnetic order, or give one to a crystal that really has none."], "caution": "Some of these results are doubtful; see the notes after them.", "values": {"neel_temperature_K": null}, "structure": {"cell": {"a": 6.336, "b": 9.374, "c": 10.092, "alpha": 107.42, "beta": 90.23, "gamma": 102.05}, "sites": [["N", "2i", 0.271, 0.5083, 0.7695], ["N", "2i", 0.3314, 0.6629, 0.7953], ["H", "2i", -0.0056, 0.0128, 0.7289], ["H", "2i", 0.1568, 0.2709, 0.362], ["H", "2i", 0.1905, 0.1186, 0.4743], ["H", "2i", 0.2317, 0.0018, 0.7778], ["H", "2i", 0.2375, 0.8532, 0.0818], ["H", "2i", 0.3371, 0.0626, 0.3531], ["H", "2i", 0.3603, 0.8361, 0.4728], ["H", "2i", 0.3597, 0.7253, 0.8977], ["H", "2i", 0.4024, 1.0112, 0.1063], ["Fe", "1a", 0, 0, 0], ["Fe", "2i", 0.2053, 0.304, 0.8364], ["C", "2i", 0.1905, 0.3559, 0.1353], ["C", "2i", 0.2033, 0.3942, 0.3874], ["C", "2i", 0.2236, 0.4594, 0.2808], ["C", "2i", 0.2316, 0.4203, 0.6378], ["C", "2i", 0.2457, 0.4855, 0.5256], ["C", "2i", 0.2821, 0.6204, 0.3116], ["C", "2i", 0.3036, 0.6964, 0.1994], ["C", "2i", 0.3059, 0.6463, 0.5567], ["C", "2i", 0.3206, 0.7124, 0.4486], ["C", "2i", 0.3552, 0.7392, 0.7003], ["O", "2i", 0.1154, 0.2155, 0.117], ["O", "2i", 0.1122, 0.0544, 0.8076], ["O", "2i", 0.1353, 0.7207, 0.1499], ["O", "2i", 0.1805, 0.2753, 0.622], ["O", "2i", 0.1975, 0.0339, 0.3899], ["O", "2i", 0.2448, 0.4149, 0.0396], ["O", "2i", 0.2848, 0.9387, 0.0414], ["O", "2i", 0.4217, 0.8841, 0.7386], ["O", "2i", 0.4879, 0.7449, 0.1646]], "relaxed_in": "r²SCAN+rVV10", "starting_structure": "a measured one from the Crystallography Open Database"}, "ground_state": {"method": "r²SCAN+rVV10", "program": "dft", "energy_above_hull_meV_per_atom": 166, "magnetic_order": "antiferromagnetic"}, "notes_on_the_results": {"notes": ["The fit is too poor for any of the figures below to be given as a value. Such a misfit comes from couplings of more than two spins, from orbitals that are filled differently in different orders, or from longer couplings than could be fitted.", "They are fitted to E = −Σ J e·e over pairs of unit vectors, so a positive J favours parallel spins. There are 8 couplings, out to 7.5 Å, which take in those of longer bonds. Of the couplings, 6 are too small to tell from none, and taken as none. The fit has no separate term for 2 bonds within that reach, the shortest at 7.10 Å, so their couplings are either missing or taken in by others. The fit misses the energies by 0.24 meV per spin, where those energies span 3.5 meV per spin. The spins are Fe1 4.0 and Fe2 4.0 μB, by the orders' net moments.", "The chief couplings in meV, each with the first atom's number of such neighbours and how their spins lie: Fe1–Fe2 +0.64 (2 at 3.72 Å, parallel); Fe2–Fe2 −1.82 (2 at 6.34 Å, opposed).", "All of one atom's couplings add up to: Fe1 +1.28, Fe2 +4.29 meV. In such a sum each counts as positive where it favours this order. In the model, parallel spins lie 2.4 meV per spin above this order, with the structure held.", "In the model this order is stable against every small turn, so no spiral, canting or other order lies lower.", "In a classical Monte Carlo (UppASD) it orders at 0.54 K, against 15 K in mean field. Its couplings of over a twentieth of the strongest join the spins only into chains. The Monte Carlo's figure then rests on what little holds the order together, and on the shape of the sample that was simulated, so it isn't given as a value. Whether and where the real crystal orders would also depend on quantum fluctuations and on the anisotropy, which is left out. The Curie–Weiss temperature is −6.1 K for these classical spins.", "Magnons, by UppASD's linear spin-wave theory without anisotropy: their band is 2.3 meV wide, and long waves travel at 0.77 km/s in the fastest direction. The long waves' speed in the slowest direction couldn't be settled."]}, "run_times": {"this_property": ["r²SCAN+rVV10 single point, 20 runs (spin-polarised): from 39 s to 1.8 min (both of those: 63 atoms, 45 k-points) on 16 vCPUs (AMD EPYC), summing to 21 min.", "UppASD, classical Heisenberg Monte Carlo temperature scan with the model's ground state and spin waves (6 spins and 8 couplings per cell, supercells of some thousands of spins): 35 s on 16 vCPUs (AMD EPYC).", "Together these used 5.7 vCPU-hours."]}}